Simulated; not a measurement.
{"fragment": "Al(CH3CH(CH2)CH3)Br2", "formula": "AlC4H9Br2", "abbreviations": {"CH3CH(CH2)CH3": "isobutyl, C4H9"}, "face": "γ-TiAl(110)", "about": "Part of a network of reactions for the thermal atomic layer deposition of TiAl on itself. The slab was cut from the crystal at rev-vdW-DF2's lattice (a = 2.808, c = 4.064 Å), and is 8.4 Å thick, with its lowest 57% of atoms held and Al outermost. Its indices are those of the usual four-atom cell, whose a is √2 times that one. In rev-vdW-DF2 it had the lowest surface energy, by only 1 to 3%, of 8 endings of 5 low-index faces that aren't polar, each in its smallest cell, at chemical potentials midway between those of the film's equilibria with its two neighbouring solids. In rev-vdW-DF2's tests of this slab with Cl, CO and an adatom, a finer k-mesh than the energies' moved an energy of adsorption by up to 0.02 eV (1.3%), a wider cell (where the site was the same) by 0.02 eV (1.4%), and more held layers by 0.09 eV (6.0%), where the percentages are of those energies' mean size. The film is taken to be this form of the crystal, though it may grow in another, or be amorphous. The clean slab has no moment in rev-vdW-DF2, but r²SCAN+rVV10 has a magnetic state that is 5 meV an atom lower, which isn't used.", "method": "Plane-wave PAW DFT. rev-vdW-DF2 made the structures and vibrations, from starts that learned potentials proposed, and r²SCAN+rVV10, optB88-vdW and RPBE are single points on those structures. optB88-vdW is close kin to rev-vdW-DF2, so their agreement shows little, and RPBE has no dispersion, so it binds large fragments too weakly. A star marks what is adsorbed. Each fragment is alone in its cell on a clean face, where a film that grows is crowded and rough. Energies are electronic, with no zero-point energy unless they say so. The slab is Al48Ti36, with its lowest 48 atoms held, in a cell of 1.37 nm² by 27.5 Å, with a dipole correction. Its k-mesh is 2×2 shifted for structures and 3×3 for energies, which are extrapolated from a Gaussian smearing of 0.2 eV. Each energy had a search for lower electronic states. rev-vdW-DF2's also tested for a magnet, and the other methods have spin only where it found one. Free molecules and solids were relaxed in rev-vdW-DF2 too, in cells and meshes of their own, and each method has one cutoff for them and the slab. Atoms count as bonded within 1.22 times the sum of their covalent radii plus 0.1 Å, and hollows of different stacking aren't told apart. Wavenumbers are with the slab held still, so by the reduced mass the stretch of a bond to one of its atoms is too low, by up to about half where that atom is much the lighter.", "search": "The learned potential PET-MAD relaxed 112 starts, which were made by docking it at random sites. It then tried 96 changes to the lowest. Another learned potential relaxed 144 more starts. DFT relaxed 5 of the proposed structures.", "known_errors": ["Against 9 binding energies of H, O and small molecules on Ru, Rh and Ir, derived from measurements, the mean absolute error was 0.33 eV (29% of the mean size) in rev-vdW-DF2, 0.49 (43%) in r²SCAN+rVV10, 0.33 (29%) in optB88-vdW and 0.29 (25%) in RPBE. In rev-vdW-DF2, all of them were too strong. RPBE's error is mostly that of NH₃ and two alkanes, which it binds too weakly or not at all. In rev-vdW-DF2, 7 differences between them of over 0.2 eV (0.61 on average) were 25% off, and 100% had the right sign. So rev-vdW-DF2 missed our pass mark (0.2 eV and 25%, with differences under 50% off and 85% right in sign). Trends between faces are barely tested. No measured case had a halogen, a precursor or a large ligand, or was on Mo or a compound.", "In all 26 whole reactions that were checked against tabulated enthalpies (of metal halides, carbonyls and RuO₄), all four methods put the way from the gaseous precursor to the film too far uphill, by a mean 1.6 to 1.9 eV a molecule (47% to 57% of the mean size). Their spread doesn't show this error, and how it's shared among the steps is unknown.", "A random 75 early fragments were searched again, about three times as hard and from another seed. In rev-vdW-DF2 that found a state over 0.1 eV lower (3% of a mean formation energy) in 6 of them, by at most 0.8 eV. The larger ones among them had had about 50 to 65 starts on PET-MAD, where later ones have 112."], "first_starts_that_became_something_else_on_PET-MAD": {"Al(CH3CH(CH2)CH3)Br* + Br*": 15, "Al(CH3CH(CH2)CH3)* + 2 Br*": 1}, "adsorption_energy_eV": {"reaction": "Al(CH3CH(CH2)CH3)Br2(g) → Al(CH3CH(CH2)CH3)Br2*", "rev-vdW-DF2": -1.96, "r²SCAN+rVV10": -2.06, "optB88-vdW": -1.99, "RPBE": -0.81, "range": "1.25 eV, 73% of their mean size (0.10 eV without RPBE)", "signs": "agree"}, "formation_energy_eV": {"reaction": "Al(solid) + 2 HBr(g) + 4 CH4(g) → Al(CH3CH(CH2)CH3)Br2* + 4.5 H2(g)", "rev-vdW-DF2": -1.56, "r²SCAN+rVV10": -1.43, "optB88-vdW": -1.84, "RPBE": 0.24, "range": "2.08 eV, 164% of their mean size (0.41 eV without RPBE)", "signs": "differ, but only by RPBE's"}, "desorption": {"about": "Whole, by detailed balance with an ideal gas, assuming that every collision sticks with no barrier, on 15 sites a nm². It may react sooner. The adsorbate's atoms vibrate harmonically on a rigid slab, with imaginary modes and those under 50 cm⁻¹ raised to that, which understates the entropy of what is loosely bound.", "°C": [200, 300, 400], "rev-vdW-DF2_zero_point_change_on_adsorbing_eV": -0.02, "free_energy_of_adsorption_at_10_Pa_eV": {"rev-vdW-DF2": [-0.56, -0.27, 0.01], "r²SCAN+rVV10": [-0.66, -0.38, -0.1], "optB88-vdW": [-0.59, -0.31, -0.03], "RPBE": [0.59, 0.87, 1.15]}, "log10_rate_constant_per_s": {"rev-vdW-DF2": [-2.2, 1.3, 3.7], "r²SCAN+rVV10": [-3.3, 0.3, 2.9], "optB88-vdW": [-2.6, 1.0, 3.4], "RPBE": [10.0, 11.3, 12.3], "range": [13.3, 11.0, 9.4], "range_without_RPBE": [1.1, 1.0, 0.8]}}, "in_rev-vdW-DF2": {"bonded": "Al to 4 Al and 1 Ti; Br to 1 Al (×2)", "bonds_to_the_slab_Å": {"Al1–Ti(s)": [2.8], "Al1–Al(s)": [2.92, 2.94, 2.99, 3.03], "Br2–Al(s)": [2.51], "Br3–Al(s)": [2.48]}, "own_bonds_Å": {"Al1–Br2": 2.6, "Al1–Br3": 2.66, "Al1–C4": 2.0, "C4–C7": 1.53, "C7–C9": 1.53, "C7–C13": 1.53}, "bader_charge_e": -1.1, "bader_charges_e": {"Al1": 1.27, "Br2": -0.82, "Br3": -0.81, "C4": -0.65, "C7": 0.07, "C9": 0.01, "C13": 0.02}, "work_function_eV": {"clean": 4.29, "with_it": 4.63}, "d_band_centre_of_the_bonded_atoms_when_clean_eV": 1.13, "largest_move_of_a_slab_atom_Å": 0.18, "wavenumbers_cm-1": "30 39 41 56 72 76 81 110 118 126 147 169 213 228 239 267 334 378 415 602 632 804 889 931 938 993 1047 1141 1152 1178 1292 1307 1346 1362 1378 1416 1433 1441 1447 2802 2870 2902 2919 2923 2961 2983 2985 2989", "poses_and_their_eV_above_it_on_the_structures_mesh": [["Al to 4 Al and 1 Ti; Br to 1 Al (×2)", 0.0], ["Al to 4 Al and 1 Ti; Br to 1 Al (×2)", 0.08]], "structure_Å": "Al1 0.00 0.00 1.61; Br2 -1.92 -1.40 2.67; Br3 1.87 -1.59 2.63; C4 0.33 1.37 3.03; H5 1.42 1.59 2.95; H6 0.21 0.85 4.00; C7 -0.45 2.69 3.02; H8 -0.44 3.09 1.98; C9 -1.91 2.47 3.43; H10 -2.49 3.41 3.39; H11 -2.43 1.74 2.77; H12 -1.98 2.08 4.45; C13 0.20 3.75 3.91; H14 1.24 3.94 3.59; H15 -0.35 4.70 3.87; H16 0.24 3.42 4.96; Ti(s) -0.03 -0.01 -1.19; Al(s) 2.09 -1.42 0.16; Al(s) -2.13 -1.42 0.16; Al(s) 2.07 1.41 -0.03; Al(s) -2.12 1.40 -0.04"}, "run_times": ["a search for a fragment's poses with the learned potential PET-MAD (100 atoms): 1,758 s on 16 vCPUs (Intel Xeon).", "relaxations with a learned potential, and not DFT (100 atoms): 44 s on one shared H100.", "rev-vdW-DF2 relaxation of a slab, 6 runs (84 to 100 atoms): 24 to 746 s each on 16 vCPUs (AMD EPYC, Intel Xeon).", "rev-vdW-DF2 single point on a slab, with a search for lower electronic states, 3 runs (84 to 100 atoms): 22 to 362 s each on 16 vCPUs (AMD EPYC).", "r²SCAN+rVV10 single point on a slab, with a search for lower electronic states, 2 runs (84 to 100 atoms): 122 to 147 s each on 16 vCPUs (AMD EPYC).", "optB88-vdW single point on a slab, with a search for lower electronic states, 2 runs (84 to 100 atoms): 37 to 60 s each on 16 vCPUs (AMD EPYC).", "RPBE single point on a slab, with a search for lower electronic states, 2 runs (84 to 100 atoms): 27 to 236 s each on 16 vCPUs (AMD EPYC, Intel Xeon).", "rev-vdW-DF2 force constants of an adsorbate by finite differences in the DFT code, 3 runs (100 atoms): 448 to 1,353 s each on 16 vCPUs (AMD EPYC, Intel Xeon)."]}